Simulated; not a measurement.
{"formula": "C22H8F8", "space_group": "P-1", "property": "spin–orbit splittings at the band edges", "method": {"name": "r²SCAN with spin–orbit coupling", "program": "dft", "known_error": "In our tests on 11 semiconductors with no atom heavier than tellurium, r²SCAN's split-off energies were typically 5% under the measured ones (in Carrier and Wei, arXiv:cond-mat/0403409), while its gaps are usually too narrow, and its spin splittings have had only one test against measurement (Sakano et al., arXiv:1205.3005)."}, "notes": ["The bands, and so the gap, were made self-consistent with spin–orbit coupling, with no atom moved.", "The crystal has an inversion, which with time reversal keeps every level twofold, so no band's spins are split.", "Coordinates of k are in the reciprocal axes of the conventional cell.", "The remaining notes are on the crystal's structure and ground state.", "In a crystal of molecules, the gap in r²SCAN+rVV10 was typically 35 to 45% narrower than by G₀W₀ in our tests."], "structure": {"cell": {"a": 6.261, "b": 7.009, "c": 9.538, "alpha": 75.57, "beta": 72.26, "gamma": 86.93}, "sites": [["C", "2i", 0.03, 0.365, 0.2498], ["C", "2i", 0.0318, 0.4403, 0.1023], ["C", "2i", 0.0675, 0.8798, 0.1781], ["C", "2i", 0.0941, 0.9537, 0.022], ["C", "2i", 0.1316, 0.1075, 0.714], ["C", "2i", 0.1643, 0.4886, 0.937], ["C", "2i", 0.1804, 0.6365, 0.6391], ["C", "2i", 0.2952, 0.9411, 0.907], ["C", "2i", 0.3153, 0.0182, 0.7566], ["C", "2i", 0.3719, 0.5681, 0.678], ["C", "2i", 0.3688, 0.4917, 0.8305], ["H", "2i", 0.177, 0.3075, 0.2821], ["H", "2i", 0.1927, 0.695, 0.5204], ["H", "2i", 0.5201, 0.4409, 0.8586], ["H", "2i", 0.5299, 0.5762, 0.5888], ["F", "2i", 0.1514, 0.1753, 0.5672], ["F", "2i", 0.238, 0.7967, 0.226], ["F", "2i", 0.4729, 0.8512, 0.9413], ["F", "2i", 0.4935, 0.9927, 0.3501]], "relaxed_in": "r²SCAN+rVV10", "starting_structure": "a measured one from the Crystallography Open Database"}, "values": {"r²SCAN_gap_without_the_coupling_eV": 2.75, "r²SCAN_gap_with_the_coupling_eV": 2.75, "valence_top_at": "near k = (0, 0.25, −0.42)", "conduction_bottom_at": "zone-boundary point k = (0.5, 0, 0)", "valence_spin_splitting_meV": 0, "valence_spin_splitting_coefficient_α_eV_Å": 0, "conduction_spin_splitting_meV": 0, "conduction_spin_splitting_coefficient_α_eV_Å": 0}, "ground_state": {"method": "r²SCAN+rVV10", "program": "dft", "energy_above_hull_meV_per_atom": 388, "magnetic_order": "none"}, "notes_on_the_results": {"notes": ["Without the coupling, neither edge is a threefold level that lies clear of the other bands, so no split-off energy is given.", "The remaining notes are on the crystal's structure and ground state.", "Its volume ends 6% smaller than in the measured structure from which it began. The calculation leaves out thermal and zero-point expansion."]}, "run_times": {"this_property": ["r²SCAN single point, 2 runs (38 atoms): 5 s (30 k-points) and 18 s (120 k-points) on 16 vCPUs (AMD EPYC).", "r²SCAN single point with band energies, 2 runs (38 atoms, 30 k-points): 13 s (bands at 37 k-points) and 20 s (bands at 106 k-points) on 16 vCPUs (AMD EPYC).", "r²SCAN+SOC single point with band energies (38 atoms, 30 k-points, with a search for the band edges over many further k-points): 22 s on 16 vCPUs (AMD EPYC).", "Together these used 21 vCPU-minutes."]}}